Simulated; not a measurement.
{"formula": "LaY2Sb3", "space_group": "Immm", "property": "Mössbauer parameters", "of": {"nucleus": "121Sb"}, "method": {"name": "r²SCAN+rVV10", "program": "dft", "known_error": "In our tests its isomer shifts missed 16 measured ones by 0.5 mm/s on average, and its quadrupole couplings missed 83 measured ones of various elements, three of them Sb's, by 10% in the median."}, "notes": ["The parameters are for atoms at rest. Velocities are for the γ ray of 37.13 keV. The coupling is eQVzz, for the ground level's tabulated quadrupole moment Q of −543 mb (Stone, IAEA, INDC(NDS)-0833, 2021). A site's number counts its element's sites in the structure's order.", "The isomer shift is against InSb, from the density at the nucleus by a straight line that is fitted to the measured shifts of 16 sites. In our tests that line put InSb itself at +0.47 mm/s, and not at zero. How well it ranks similar crystals hasn't been tested.", "Spin–orbit coupling is left out, which can move the gradients at and beside Sb. In our tests it moved some heavy elements' by next to nothing, and Bi's in Bi₂Se₃ by over half."], "caution": "The crystal's structure or ground state is in some doubt; see the notes after the results.", "values": {"sites": {"Sb1": {"isomer_shift_mm_per_s": 1.3, "quadrupole_coupling_mm_per_s": 2.25, "Vzz_1e21_V_per_m2": -5.14, "asymmetry": 0.09, "Vzz_axis": "along b (towards a neighbouring La)"}, "Sb2": {"isomer_shift_mm_per_s": 1.31, "quadrupole_coupling_mm_per_s": -1.59, "Vzz_1e21_V_per_m2": 3.62, "asymmetry": 0.08, "Vzz_axis": "along b (towards a neighbouring Y)"}}, "mean_isomer_shift_mm_per_s": 1.31}, "structure": {"cell": {"a": 4.453, "b": 6.321, "c": 13.353}, "sites": [["La", "2a", 0, 0, 0], ["Y", "4i", 0, 0, 0.3351], ["Sb", "2d", 0.5, 0, 0.5], ["Sb", "4j", 0.5, 0, 0.1739]], "relaxed_in": "r²SCAN+rVV10", "starting_structure": "a calculated one from the Alexandria database"}, "ground_state": {"method": "r²SCAN+rVV10", "program": "dft", "energy_above_hull_meV_per_atom": 16, "magnetic_order": "none"}, "notes_on_the_results": {"notes": ["By Löwdin's projections, Sb1's valence shell holds 1.53 s and 3.98 p electrons, of which the p orbital along the axis of Vzz holds 1.30 electrons, and the two across it 1.34 each on average; Sb2's valence shell holds 1.54 s and 3.98 p electrons, of which the p orbital along the axis of Vzz holds 1.33 electrons, and the two across it 1.32 each on average. These counts move charge from anions to cations, so they compare only between sites with like neighbours, and to about 0.03 electron. In our tests an imbalance of under 0.2 electron followed the gradient poorly. In a few test crystals an s electron was worth about −19 mm/s of shift, and a p electron +1.", "The remaining notes are on the crystal's structure and ground state.", "Another structure of this formula, one from OQMD in space group P-3m1, lies 9 meV per atom below the crystal."]}, "run_times": {"this_property": ["r²SCAN+rVV10 single point with electric field gradients, 2 runs (6 atoms): 9 s (960 k-points) and 13 s (1,944 k-points) on 16 vCPUs (AMD EPYC).", "r²SCAN+rVV10 single point (6 atoms, 480 k-points): 24 s on 4 vCPUs (AMD EPYC).", "Together these used 7.5 vCPU-minutes."]}}